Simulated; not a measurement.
{"formula": "NaAgSn2Br6", "space_group": "R3", "property": "effective masses", "method": {"name": "r²SCAN+rVV10 without spin–orbit coupling or phonons, as the bare bands' conductivity masses, averaged over each edge's carriers at 300 K", "program": "The DFT code and BoltzTraP2 26.3.1", "known_error": "In our tests against HSE06 with spin–orbit coupling, r²SCAN's mean masses were 8% off for the electrons of 12 semiconductors and 13% off for the holes of nine, which were mostly too light."}, "notes": ["A carrier's mass is the harmonic mean over directions.", "The distance to the next band is the least at one k-point, among the states within 0.1 eV of the edge.", "Spin–orbit coupling on its heavy atoms can change the masses markedly.", "Coordinates of k are in the reciprocal axes of the conventional cell.", "The remaining notes are on the crystal's structure and ground state.", "r²SCAN+rVV10 puts Cu's and Ag's filled d levels too high, so such a compound's gap is typically 1 to 2 eV too narrow, and can close.", "With spin–orbit coupling a gap in r²SCAN+rVV10 is usually too narrow, so it needn't be nearer the real one than the gap without."], "structure": {"cell": {"a": 7.486, "c": 19.587}, "sites": [["Na", "3a", 0, 0, 0], ["Ag", "3a", 0, 0, 0.4956], ["Sn", "3a", 0, 0, 0.1919], ["Sn", "3a", 0, 0, 0.6894], ["Br", "9b", 0.0238, 0.7175, 0.5987], ["Br", "9b", 0.0262, 0.3106, 0.1008]], "relaxed_in": "r²SCAN+rVV10", "starting_structure": "a calculated one from the Alexandria database"}, "values": {"electron_mass_mₑ": 0.92, "electron_masses_by_direction_mₑ": {"in the ab plane": 0.98, "along c": 0.82}, "electron_density_of_states_mass_mₑ": 4.0, "effective_density_of_conduction_states_at_300_K_per_cm3": 2e+20, "conduction_bottom_at": "near k = (0.01, 0.26, 0.36)", "distance_to_the_next_conduction_band_eV": 0.01, "hole_mass_mₑ": 0.99, "hole_masses_by_direction_mₑ": {"in the ab plane": 0.99, "along c": 0.98}, "hole_density_of_states_mass_mₑ": 0.96, "effective_density_of_valence_states_at_300_K_per_cm3": 2.3e+19, "valence_top_at": "Γ", "distance_to_the_next_valence_band_eV": 0.51}, "ground_state": {"method": "r²SCAN+rVV10", "program": "dft", "energy_above_hull_meV_per_atom": 39, "magnetic_order": "none"}, "run_times": {"this_property": ["r²SCAN+rVV10 single point with band energies, 2 runs (10 atoms, 3×3×3 k-mesh): 20 s (bands at 1 k-point) and 50 s (bands at 40 k-points) on 4 vCPUs (Intel Xeon).", "r²SCAN+rVV10 single point with band energies, 4 runs (10 atoms, 3×3×3 k-mesh): from 20 s (bands at 276 k-points) to 62 s (bands at 320 k-points) on 16 vCPUs (Intel Xeon), summing to 2.4 min.", "BoltzTraP2, band interpolation and Boltzmann transport (10 atoms, 4 bands, 536 irreducible k-points): 6 s on 4 vCPUs (AMD EPYC).", "Together these used 44 vCPU-minutes."]}}